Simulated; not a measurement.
{"series": "The ions of MoClₙ(OH), in the gas", "what_changes": "the number of Cl ligands, n", "about": "These values are gathered from the members' own records, and the series may have further members that aren't given here. A pair of members is compared in the methods that have both. The methods disagree on it if two put it in opposite orders, each by more than any stated margin, and it's otherwise too close to tell if one is within that margin. Signs are counted likewise. A percentage is null where the mean size is within the margin. Agreement between methods doesn't show that they're right.", "quantities": [{"quantity": "the vertical ionisation energy, in eV", "methods_and_checks": ["Single points in PySCF, in a triple-zeta basis with diffuse functions (quadruple zeta for CCSD(T)), on ωB97X-D3(BJ) structures, with a shared spin–orbit shift and, unless the value is vertical, zero-point energy. A member may never have been made. The check that follows covers only the members that are marked as within it. On 24 measured vertical ionisation energies of transition metals' compounds (d⁰ and d¹⁰ halides and oxides, metallocenes and two carbonyls), ωB97M-V is off by a mean of 0.22 eV (2.3%), which passes the limit of 5% that was set beforehand, as do its trends."], "members": [{"member": "Mo(OH)", "ωB97M-V": 7.48, "PBE0-D3(BJ)": 7.66, "r²SCAN-D4": 7.85, "B2GP-PLYP-D3(BJ)": 7.53, "CCSD(T)": 7.65}, {"member": "MoCl(OH)", "ωB97M-V": 8.28, "PBE0-D3(BJ)": 8.31, "r²SCAN-D4": 8.25, "B2GP-PLYP-D3(BJ)": 8.26, "CCSD(T)": 8.34}, {"member": "MoCl2(OH)", "ωB97M-V": 9.08, "PBE0-D3(BJ)": 8.96, "r²SCAN-D4": 8.69, "B2GP-PLYP-D3(BJ)": 8.83, "CCSD(T)": 8.93}, {"member": "MoCl4(OH)", "note": "ωB97M-V is 0.40 eV from CCSD(T) for this value, so the main value is unsure. CCSD(T) is unsure, since its triples move it by 0.70 eV for this value.", "ωB97M-V": 9.53, "PBE0-D3(BJ)": 9.21, "r²SCAN-D4": 8.82, "B2GP-PLYP-D3(BJ)": 8.84, "CCSD(T)": 9.13}, {"member": "MoCl5(OH)", "ωB97M-V": 10.84, "PBE0-D3(BJ)": 10.57, "r²SCAN-D4": 10.26, "B2GP-PLYP-D3(BJ)": 10.7, "CCSD(T)": 10.74}], "agreement": {"margin": 0.05, "all methods": {"on_each_member's_sign": {"agree": 5, "disagree": 0}, "on_each_pair's_order": {"agree": 9, "disagree": 0, "too_close_to_tell": 1}}, "PBE0-D3(BJ) against ωB97M-V": {"on_each_member's_sign": {"agree": 5, "disagree": 0}, "on_each_pair's_order": {"agree": 10, "disagree": 0}, "mean_difference": -0.1, "mean_absolute_difference_as_percent_of_the_mean_size": 2.0, "mean_absolute_difference_in_changes_between_members_as_percent_of_their_mean_size": 16.3}, "r²SCAN-D4 against ωB97M-V": {"on_each_member's_sign": {"agree": 5, "disagree": 0}, "on_each_pair's_order": {"agree": 10, "disagree": 0}, "mean_difference": -0.268, "mean_absolute_difference_as_percent_of_the_mean_size": 4.6, "mean_absolute_difference_in_changes_between_members_as_percent_of_their_mean_size": 34.0}, "B2GP-PLYP-D3(BJ) against ωB97M-V": {"on_each_member's_sign": {"agree": 5, "disagree": 0}, "on_each_pair's_order": {"agree": 9, "disagree": 0, "too_close_to_tell": 1}, "mean_difference": -0.21, "mean_absolute_difference_as_percent_of_the_mean_size": 2.5, "mean_absolute_difference_in_changes_between_members_as_percent_of_their_mean_size": 21.5}, "CCSD(T) against ωB97M-V": {"on_each_member's_sign": {"agree": 5, "disagree": 0}, "on_each_pair's_order": {"agree": 10, "disagree": 0}, "mean_difference": -0.084, "mean_absolute_difference_as_percent_of_the_mean_size": 1.9, "mean_absolute_difference_in_changes_between_members_as_percent_of_their_mean_size": 16.9}}}, {"quantity": "the adiabatic ionisation energy, in eV", "methods_and_checks": ["Single points in PySCF, in a triple-zeta basis with diffuse functions (quadruple zeta for CCSD(T)), on ωB97X-D3(BJ) structures, with a shared spin–orbit shift and, unless the value is vertical, zero-point energy. A member may never have been made. Each ion has the lowest form that any start reached. Other isomers weren't searched for, and may lie lower. The check that follows covers only the members that are marked as within it. On 23 measured adiabatic ionisation energies of transition metals' compounds (small oxides, carbonyls, Cp compounds and three monofluorides), ωB97M-V is off by a mean of 0.22 eV (2.9%), which passes the limit of 5% that was set beforehand, as do its trends."], "members": [{"member": "Mo(OH)", "ωB97M-V": 7.39, "PBE0-D3(BJ)": 7.57, "r²SCAN-D4": 7.76, "B2GP-PLYP-D3(BJ)": 7.46, "CCSD(T)": 7.58}, {"member": "MoCl(OH)", "ωB97M-V": 7.9, "PBE0-D3(BJ)": 7.89, "r²SCAN-D4": 7.8, "B2GP-PLYP-D3(BJ)": 7.8, "CCSD(T)": 7.86}, {"member": "MoCl2(OH)", "ωB97M-V": 8.52, "PBE0-D3(BJ)": 8.44, "r²SCAN-D4": 8.27, "B2GP-PLYP-D3(BJ)": 8.34, "CCSD(T)": 8.45}, {"member": "MoCl4(OH)", "ωB97M-V": 9.22, "PBE0-D3(BJ)": 8.99, "r²SCAN-D4": 8.73, "B2GP-PLYP-D3(BJ)": 8.69, "CCSD(T)": 8.93}, {"member": "MoCl5(OH)", "note": "MoCl5(OH)⁺ has 1 stretched or broken Mo–Cl bond (3.72 Å) and 1 new Cl–Cl contact at a bonding distance (1.98 Å). So this value isn't comparable with an intact ion's. ωB97M-V is 0.47 eV from CCSD(T) for this value, so the main value is unsure. CCSD(T) is unsure, since its triples move it by 0.64 eV for this value.", "ωB97M-V": 8.73, "PBE0-D3(BJ)": 9.02, "r²SCAN-D4": 9.45, "B2GP-PLYP-D3(BJ)": 9.43, "CCSD(T)": 9.2}], "agreement": {"margin": 0.05, "all methods": {"on_each_member's_sign": {"agree": 5, "disagree": 0}, "on_each_pair's_order": {"agree": 8, "disagree": 1, "too_close_to_tell": 1}}, "PBE0-D3(BJ) against ωB97M-V": {"on_each_member's_sign": {"agree": 5, "disagree": 0}, "on_each_pair's_order": {"agree": 9, "disagree": 0, "too_close_to_tell": 1}, "mean_difference": 0.03, "mean_absolute_difference_as_percent_of_the_mean_size": 1.9, "mean_absolute_difference_in_changes_between_members_as_percent_of_their_mean_size": 29.0}, "r²SCAN-D4 against ωB97M-V": {"on_each_member's_sign": {"agree": 5, "disagree": 0}, "on_each_pair's_order": {"agree": 8, "disagree": 1, "too_close_to_tell": 1}, "mean_difference": 0.05, "mean_absolute_difference_as_percent_of_the_mean_size": 4.6, "mean_absolute_difference_in_changes_between_members_as_percent_of_their_mean_size": 67.7}, "B2GP-PLYP-D3(BJ) against ωB97M-V": {"on_each_member's_sign": {"agree": 5, "disagree": 0}, "on_each_pair's_order": {"agree": 9, "disagree": 1}, "mean_difference": -0.008, "mean_absolute_difference_as_percent_of_the_mean_size": 3.8, "mean_absolute_difference_in_changes_between_members_as_percent_of_their_mean_size": 60.4}, "CCSD(T) against ωB97M-V": {"on_each_member's_sign": {"agree": 5, "disagree": 0}, "on_each_pair's_order": {"agree": 9, "disagree": 1}, "mean_difference": 0.052, "mean_absolute_difference_as_percent_of_the_mean_size": 2.5, "mean_absolute_difference_in_changes_between_members_as_percent_of_their_mean_size": 39.6}}}, {"quantity": "the adiabatic electron affinity, in eV", "methods_and_checks": ["Single points in PySCF, in a triple-zeta basis with diffuse functions (quadruple zeta for CCSD(T)), on ωB97X-D3(BJ) structures, with a shared spin–orbit shift and, unless the value is vertical, zero-point energy. A member may never have been made. Each ion has the lowest form that any start reached. Other isomers weren't searched for, and may lie lower. The check that follows covers only the members that are marked as within it. On 36 measured adiabatic electron affinities of transition metals' compounds (mostly oxides and carbonyls, with only two halides), ωB97M-V is off by a mean of 0.20 eV (9.8%), which passes the limit of 12% that was set beforehand, as do its trends."], "members": [{"member": "Mo(OH)", "ωB97M-V": 0.74, "PBE0-D3(BJ)": 0.5, "r²SCAN-D4": 0.49, "B2GP-PLYP-D3(BJ)": 0.64, "CCSD(T)": 0.8}, {"member": "MoCl(OH)", "ωB97M-V": 1.44, "PBE0-D3(BJ)": 1.48, "r²SCAN-D4": 1.45, "B2GP-PLYP-D3(BJ)": 1.46, "CCSD(T)": 1.55}, {"member": "MoCl2(OH)", "ωB97M-V": 1.85, "PBE0-D3(BJ)": 1.77, "r²SCAN-D4": 1.73, "B2GP-PLYP-D3(BJ)": 1.77, "CCSD(T)": 1.85}, {"member": "MoCl4(OH)", "ωB97M-V": 4.17, "PBE0-D3(BJ)": 3.9, "r²SCAN-D4": 3.69, "B2GP-PLYP-D3(BJ)": 3.83, "CCSD(T)": 4.03}, {"member": "MoCl5(OH)", "ωB97M-V": 4.93, "PBE0-D3(BJ)": 4.54, "r²SCAN-D4": 4.23, "B2GP-PLYP-D3(BJ)": 4.31, "CCSD(T)": 4.62}], "agreement": {"margin": 0.05, "all methods": {"on_each_member's_sign": {"agree": 5, "disagree": 0}, "on_each_pair's_order": {"agree": 10, "disagree": 0}}, "PBE0-D3(BJ) against ωB97M-V": {"on_each_member's_sign": {"agree": 5, "disagree": 0}, "on_each_pair's_order": {"agree": 10, "disagree": 0}, "mean_difference": -0.188, "mean_absolute_difference_as_percent_of_the_mean_size": 7.8, "mean_absolute_difference_in_changes_between_members_as_percent_of_their_mean_size": 9.5}, "r²SCAN-D4 against ωB97M-V": {"on_each_member's_sign": {"agree": 5, "disagree": 0}, "on_each_pair's_order": {"agree": 10, "disagree": 0}, "mean_difference": -0.308, "mean_absolute_difference_as_percent_of_the_mean_size": 11.9, "mean_absolute_difference_in_changes_between_members_as_percent_of_their_mean_size": 16.0}, "B2GP-PLYP-D3(BJ) against ωB97M-V": {"on_each_member's_sign": {"agree": 5, "disagree": 0}, "on_each_pair's_order": {"agree": 10, "disagree": 0}, "mean_difference": -0.224, "mean_absolute_difference_as_percent_of_the_mean_size": 8.8, "mean_absolute_difference_in_changes_between_members_as_percent_of_their_mean_size": 13.9}, "CCSD(T) against ωB97M-V": {"on_each_member's_sign": {"agree": 5, "disagree": 0}, "on_each_pair's_order": {"agree": 10, "disagree": 0}, "mean_difference": -0.056, "mean_absolute_difference_as_percent_of_the_mean_size": 4.7, "mean_absolute_difference_in_changes_between_members_as_percent_of_their_mean_size": 9.4}}}, {"quantity": "the peak of the total cross section for ionisation by electrons, in Å²", "methods_and_checks": ["The binary-encounter-Bethe (BEB) model, on PySCF's Hartree–Fock orbitals with its threshold moved to DFT's ionisation energy, or on G₀W₀'s levels from ωB97X-D3(BJ). Both have core potentials beyond Ne. On 1 measured peak cross section of a transition metal's compound, BEB on Hartree–Fock's levels is off by 0.30 Å² (2.0%), but that is too few to judge."], "members": [{"member": "Mo(OH)", "BEB on Hartree–Fock's levels": 7.44, "BEB on G₀W₀'s levels": 9.04}, {"member": "MoCl(OH)", "BEB on Hartree–Fock's levels": 9.81, "BEB on G₀W₀'s levels": 11.5}, {"member": "MoCl2(OH)", "BEB on Hartree–Fock's levels": 12.0, "BEB on G₀W₀'s levels": 14.1}, {"member": "MoCl4(OH)", "BEB on Hartree–Fock's levels": 17.1, "BEB on G₀W₀'s levels": 20.3}, {"member": "MoCl5(OH)", "BEB on Hartree–Fock's levels": 20.3, "BEB on G₀W₀'s levels": 24.2}], "agreement": {"BEB on G₀W₀'s levels against BEB on Hartree–Fock's levels": {"on_each_member's_sign": {"agree": 5, "disagree": 0}, "on_each_pair's_order": {"agree": 10, "disagree": 0}, "mean_difference": 2.5, "mean_absolute_difference_as_percent_of_the_mean_size": 18.7, "mean_absolute_difference_in_changes_between_members_as_percent_of_their_mean_size": 18.5}}}, {"quantity": "the mean static electronic polarisability, in Å³", "methods_and_checks": ["ωB97M-V without its VV10 term, in PySCF, with all electrons in x2c-TZVPPall and diffuse functions. The polarisability is the electronic part alone, from the dipole in small static fields. The check that follows covers only the members that are marked as within it. On 16 measured polarisabilities (of hydrides, halides, three metallocenes and OsO4), ωB97M-V is off by a mean of 0.31 Å³ (3.6%), which passes the limit of 6% that was set beforehand, as do its trends."], "members": [{"member": "Mo(OH)", "ωB97M-V": 10.0}, {"member": "MoCl(OH)", "ωB97M-V": 9.54}, {"member": "MoCl2(OH)", "ωB97M-V": 10.8}, {"member": "MoCl4(OH)", "ωB97M-V": 17.4}, {"member": "MoCl5(OH)", "ωB97M-V": 20.4}]}]}